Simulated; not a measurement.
{"formula": "GeO2", "space_group": "P3_121", "property": "phonon spectrum", "method": {"name": "harmonic phonons by finite displacements in r²SCAN", "program": "The DFT code for the forces and phonopy 4.13 for the dynamical matrices, with our own scripts for the force constants, their interpolation and the sums", "known_error": "In our tests of r²SCAN on insulators without moments, the highest optical frequency at Γ, without any longitudinal shift, was typically 1.3% from the measured one (91 crystals) and the entropy at 298 K 1.2% (62), with nine in ten within about 6 and 4%, but one soft polar mode was 30% too low. Those tests had phonopy's usual interpolation, and not this one, which hasn't been tested against measurement. It's least sure for the softest sound waves, which it can make too stiff or too soft, and so for the displacements, above all in layers, chains or molecules."}, "notes": ["The force constants are from frozen waves at 4 distinct wavevectors, on a superlattice that is at least 9 Å across.", "The LO–TO splitting is from Born charges and ε∞ found by perturbation theory with r²SCAN.", "The optical frequencies at Γ are without the shift of the longitudinal modes.", "On a superlattice under 10 Å across the displacements may be off by 5% or more, since it has few of the long waves on which they rest.", "The sums over the modes are given whether or not the crystal survives to each temperature, and leave out anharmonicity and thermal expansion.", "An instability between the calculated wavevectors could be missed, as could a weak one to a uniform strain.", "The Debye temperature is that of a Debye spectrum with the same mean frequency, and can lie far from the usual one, which rests on the sound waves.", "The remaining notes are on the crystal's structure and ground state.", "A real form can lie above another if it is made at high pressure or temperature. DFT can also misrank two forms, as r²SCAN puts rutile above anatase, and hcp Co above bcc.", "The gap in r²SCAN is typically 20 to 30% too narrow, by our tests."], "structure": {"cell": {"a": 4.988, "c": 5.675}, "sites": [["Ge", "3a", 0.451, 0, "1/3"], ["O", "6c", 0.093, 0.6968, 0.4232]], "relaxed_in": "r²SCAN", "starting_structure": "a measured one from the Crystallography Open Database"}, "values": {"has_imaginary_modes": false, "highest_frequency_cm-1": 965, "optical_frequencies_at_gamma_cm-1": [121, 121, 163, 207, 207, 236, 242, 242, 256, 319, 319, 334, 440, 512, 512, 528, 577, 577, 841, 841, 859, 865, 944, 944], "highest_longitudinal_frequency_at_gamma_cm-1": 965, "frequencies_at_zone_boundary_cm-1": {"A": [47, 95, 95, 132, 137, 137, 146, 215, 215, 274, 287, 287, 304, 323, 323, 453, 453, 545, 564, 582, 582, 835, 856, 856, 939, 956, 956], "M": [59, 92, 108, 121, 127, 144, 165, 209, 225, 235, 268, 286, 306, 307, 325, 464, 508, 546, 549, 573, 582, 838, 858, 860, 929, 943, 954], "L": [70, 72, 92, 121, 155, 188, 197, 209, 219, 221, 250, 282, 298, 308, 326, 456, 496, 521, 568, 576, 599, 848, 849, 851, 925, 947, 951]}, "dispersion_cm-1": {"(ζ, 0, 0)": {"ζ = 0": [0, 0, 0, 121, 122, 163, 207, 211, 236, 242, 256, 257, 319, 334, 356, 440, 512, 523, 528, 577, 590, 841, 859, 865, 934, 944, 957], "ζ = 1/4*": [48, 52, 76, 122, 130, 164, 187, 195, 223, 237, 267, 281, 309, 325, 338, 456, 507, 533, 539, 576, 587, 840, 858, 862, 931, 944, 956], "ζ = 1/2": [59, 92, 108, 121, 127, 144, 165, 209, 225, 235, 268, 286, 306, 307, 325, 464, 508, 546, 549, 573, 582, 838, 858, 860, 929, 943, 954]}, "(ζ, ζ, 0)": {"ζ = 0": [0, 0, 0, 121, 122, 163, 207, 211, 236, 242, 256, 257, 319, 334, 356, 440, 512, 523, 528, 577, 590, 841, 859, 865, 934, 944, 957], "ζ = 1/3*": [87, 101, 101, 121, 121, 145, 161, 214, 214, 248, 248, 278, 314, 318, 318, 486, 486, 549, 567, 567, 572, 839, 859, 859, 934, 934, 955], "ζ = 1/2": [59, 92, 108, 121, 127, 144, 165, 209, 225, 235, 268, 286, 306, 307, 325, 464, 508, 546, 549, 573, 582, 838, 858, 860, 929, 943, 954]}, "(0, 0, ζ)": {"ζ = 0": [0, 0, 0, 121, 121, 163, 207, 207, 242, 242, 256, 269, 319, 319, 339, 440, 512, 512, 576, 577, 577, 841, 841, 865, 944, 944, 965], "ζ = 1/4*": [32, 48, 72, 120, 142, 148, 177, 201, 244, 257, 268, 278, 312, 320, 335, 442, 480, 536, 568, 578, 583, 836, 848, 862, 940, 949, 962], "ζ = 1/2": [47, 95, 95, 132, 137, 137, 146, 215, 215, 274, 287, 287, 304, 323, 323, 453, 453, 545, 564, 582, 582, 835, 856, 856, 939, 956, 956]}}, "density_of_states": {"bin_width_cm-1": 50, "percent_of_modes": [1, 9, 9, 9, 9, 9, 10, 0, 0, 6, 5, 10, 0, 0, 0, 0, 4, 7, 7, 4]}, "mean_frequency_cm-1": 429, "mean_frequency_by_element_cm-1": {"Ge": 301, "O": 493}, "debye_temperature_of_the_mean_frequency_K": 823, "widest_gap_cm-1": 236, "branch_groups": [{"branches": 15, "range_cm-1": [0, 355], "kinetic_energy_percent": {"O": 56, "Ge": 44}}, {"branches": 6, "range_cm-1": [440, 599], "kinetic_energy_percent": {"O": 70, "Ge": 30}}, {"branches": 3, "range_cm-1": [835, 865], "kinetic_energy_percent": {"O": 89, "Ge": 11}}, {"branches": 3, "range_cm-1": [915, 965], "kinetic_energy_percent": {"O": 92}}], "zero_point_energy_meV_per_atom": 79.8, "vibrational_free_energy_meV_per_atom": {"50 K": 80, "100 K": 78, "200 K": 69, "298 K": 53, "600 K": -29, "1000 K": -191}, "vibrational_entropy_J_per_K_mol_atoms": {"50 K": 1.5, "100 K": 5.1, "200 K": 12.5, "298 K": 18.7, "600 K": 32.7, "1000 K": 44.5}, "isochoric_heat_capacity_J_per_K_mol_atoms": {"50 K": 3.1, "100 K": 7.7, "200 K": 13.7, "298 K": 17.4, "600 K": 22.2, "1000 K": 23.9}, "isochoric_specific_heat_at_298_K_J_per_g_K": 0.498, "mean_on_site_force_constant_N_per_m": {"Ge": 602, "O": 315}, "rms_displacement_along_one_axis_at_298_K_Å": {"Ge": 0.08, "O": 0.107}, "rms_displacement_along_one_axis_at_0_K_Å": {"Ge": 0.037, "O": 0.061}, "rms_displacement_by_axis_at_298_K_Å": {"Ge": {"c": 0.077, "perpendicular to c": 0.082}, "O": {"c": 0.102, "perpendicular to c": 0.109}}}, "measured": ["The measured highest Raman-active phonon that isn't an LO mode is 960 cm⁻¹, by Raman spectroscopy (Micoulaut et al., arXiv:cond-mat/0609730, 2006).", "A measured frequency includes anharmonicity, which a harmonic one leaves out, and a mode that the measurement doesn't see can lie higher.", "Measured on GeO2 (tetragonal, P42/mnm): Debye temperature 870 K.", "Measured on GeO2 (amorphous): Debye temperature 307 K (from elastic constants, sound velocities).", "Measured: heat capacity 52.09 J/(mol K) (trigonal, C8 type, 298 K).", "Measured: heat capacity 12.45 cal/(mol K), or 17.36 J/(K·mol of atoms) (hexagonal, 298.15 K).", "Measured: heat capacity 52.1 J/(mol K) (hexagonal).", "Measured: highest zone-centre phonon 960 cm⁻¹ (Raman).", "Measured: standard entropy 55.27 J/(mol K) (trigonal, C8 type, 298 K).", "Measured: standard entropy 55.27 J/(mol K), or 18.42 J/(K·mol of atoms) (trigonal, C8 type, 298 K).", "Measured: standard entropy 55 J/(mol K) (β, trigonal)."], "ground_state": {"method": "r²SCAN", "program": "dft", "energy_above_hull_meV_per_atom": 58, "magnetic_order": "none"}, "notes_on_the_results": {"notes": ["For the interpolation, each force constant, apart from the dipoles' part, which is summed by Ewald's method, is shared among its pair's periodic images, with weights that fall as the seventh power of their distance, and the shares are then adjusted to meet Born and Huang's conditions of rotational invariance and zero stress. That leaves the modes at the superlattice's own wavevectors as they were calculated.", "The zone's boundary is listed only where a wave doubles the cell. The softest mode there has 67% of its kinetic energy on Ge and 33% on O, and moves the atoms mostly perpendicular to c.", "The dispersion's lines are in the reciprocal axes of the conventional cell, and run from Γ up to the wave that doubles the primitive cell. A point with * is interpolated, which is least sure for the lowest branches, and can make a real mode imaginary, or an imaginary one real. At ζ = 0 the longitudinal modes have their shift for that direction. On a superlattice under 10 Å across, a low mode with * can be off by half or more, as one was in our test of HfVGe.", "The remaining notes are on the crystal's structure and ground state.", "The crystal lies 58 meV per atom above another structure of this formula, one from the Materials Project in space group P4_2/mnm."]}, "run_times": {"this_property": ["r²SCAN single point, 11 runs (9 atoms, 144 k-points): 9 to 26 s each on 4 vCPUs, summing to 3.8 min.", "r²SCAN single point, 33 runs (18 atoms, 72 k-points): 7 to 21 s each on 16 vCPUs, summing to 7.5 min.", "r²SCAN DFPT permittivity and Born charges with their ground state (9 atoms, 100 k-points, 144-point k-mesh for the field's response in a reduced basis): 2.1 min on 4 vCPUs (AMD EPYC).", "phonopy, phonon spectrum and thermal properties from given force constants (9 atoms): 3 s on 4 vCPUs (AMD EPYC).", "phonopy, phonon spectrum and thermal properties from given force constants (9 atoms): 23 s on 1 vCPU (Intel Xeon).", "phonopy, phonon density of states from given force constants (9 atoms): 7 s on 1 vCPU (Intel Xeon).", "phonopy, phonon dispersion from given force constants (9 atoms): 1 s on 1 vCPU (Intel Xeon).", "Together these used 2.4 vCPU-hours."]}}